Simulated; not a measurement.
{"series": "Core levels of the products of the adsorption of the halogens on Si(111), with one H on each top Si atom", "what_changes": "the halogen", "about": "These values are gathered from the members' own records, and the series may have further members that aren't given here. A pair of members is compared in the methods that have both. The methods disagree on it if two put it in opposite orders, each by more than any stated margin, and it's otherwise too close to tell if one is within that margin. Signs are counted likewise. A percentage is null where the mean size is within the margin. Agreement between methods doesn't show that they're right.", "quantities": [{"quantity": "shift of the named atom's line from the free molecule's, in eV", "methods_and_checks": ["Plane-wave PAW DFT in VASP 6.6.1, as the difference of total energies with and without a core hole, corrected on a surface for the hole's periodic images. Each functional takes the same structure, which r²SCAN+rVV10 in our DFT code relaxed, mostly from a learned potential's proposal. Each element's binding energies are tied to one measured line, so the functionals' agreement on their size shows little, and it's their changes between members that test them. The runs have a frozen core, and on our test molecules r²SCAN's 2p shifts of Al, Si, P and S were on average 6 to 7% larger than all-electron PySCF's, by up to 0.6 eV, and some metals' were off by as large a share or more. A small shift whose initial- and final-state parts nearly cancel can be off by a larger one. A member with unlike atoms of an element gives the sort that its note names. Unless the quantity names an element, that atom can be of another element from one member to the next, as the one that binds comes first. Outside metals each face has its own zero, its vacuum level, so a change of binding energy between faces includes that of their potentials, and spectra wouldn't show it as it stands. Members can differ in their site and coverage, and their own records have the known errors."], "members": [{"member": "F2", "note": "1s of F, bonded to Si of the surface; counted from free F2's F bonded to F", "r²SCAN": -6.51, "HSE06": -6.62, "PBEsol": -6.66}, {"member": "Cl2", "note": "2p3/2 of Cl, bonded to Si of the surface; counted from free Cl2's Cl bonded to Cl", "r²SCAN": -4.32, "HSE06": -4.33, "PBEsol": -4.3}, {"member": "Br2", "note": "3d5/2 of Br, bonded to Si of the surface; counted from free Br2's Br bonded to Br; its sort is unchecked against measurements", "r²SCAN": -3.52, "HSE06": -3.51, "PBEsol": -3.52}], "agreement": {"margin": 0.1, "all methods": {"on_each_member's_sign": {"agree": 3, "disagree": 0}, "on_each_pair's_order": {"agree": 3, "disagree": 0}}, "HSE06 against r²SCAN": {"on_each_member's_sign": {"agree": 3, "disagree": 0}, "on_each_pair's_order": {"agree": 3, "disagree": 0}, "mean_difference": -0.0367, "mean_absolute_difference_as_percent_of_the_mean_size": 0.9, "mean_absolute_difference_in_changes_between_members_as_percent_of_their_mean_size": 4.0}, "PBEsol against r²SCAN": {"on_each_member's_sign": {"agree": 3, "disagree": 0}, "on_each_pair's_order": {"agree": 3, "disagree": 0}, "mean_difference": -0.0433, "mean_absolute_difference_as_percent_of_the_mean_size": 1.2, "mean_absolute_difference_in_changes_between_members_as_percent_of_their_mean_size": 5.7}}}, {"quantity": "shift from the substrate's own line, of a surface atom that the species has changed, in eV", "methods_and_checks": ["Plane-wave PAW DFT in VASP 6.6.1, as the difference of total energies with and without a core hole, corrected on a surface for the hole's periodic images. Each functional takes the same structure, which r²SCAN+rVV10 in our DFT code relaxed, mostly from a learned potential's proposal. Each element's binding energies are tied to one measured line, so the functionals' agreement on their size shows little, and it's their changes between members that test them. The runs have a frozen core, and on our test molecules r²SCAN's 2p shifts of Al, Si, P and S were on average 6 to 7% larger than all-electron PySCF's, by up to 0.6 eV, and some metals' were off by as large a share or more. A small shift whose initial- and final-state parts nearly cancel can be off by a larger one. A member with unlike atoms of an element gives the sort that its note names. Unless the quantity names an element, that atom can be of another element from one member to the next, as the one that binds comes first. Outside metals each face has its own zero, its vacuum level, so a change of binding energy between faces includes that of their potentials, and spectra wouldn't show it as it stands. Members can differ in their site and coverage, and their own records have the known errors."], "members": [{"member": "F2", "note": "2p3/2 of surface Si bonded to 2 Si, and to 2 F of the species", "r²SCAN": 2.16, "HSE06": 2.16, "PBEsol": 1.93}, {"member": "Cl2", "note": "2p3/2 of surface Si bonded to 2 Si, and to 2 Cl of the species", "r²SCAN": 1.93, "HSE06": 1.95, "PBEsol": 1.75}, {"member": "Br2", "note": "2p3/2 of surface Si bonded to 3 Si, and to Br of the species; its sort is unchecked against measurements", "r²SCAN": 0.74, "HSE06": 0.74, "PBEsol": 0.66}], "agreement": {"margin": 0.1, "all methods": {"on_each_member's_sign": {"agree": 3, "disagree": 0}, "on_each_pair's_order": {"agree": 3, "disagree": 0}}, "HSE06 against r²SCAN": {"on_each_member's_sign": {"agree": 3, "disagree": 0}, "on_each_pair's_order": {"agree": 3, "disagree": 0}, "mean_difference": 0.00667, "mean_absolute_difference_as_percent_of_the_mean_size": 0.4, "mean_absolute_difference_in_changes_between_members_as_percent_of_their_mean_size": 1.4}, "PBEsol against r²SCAN": {"on_each_member's_sign": {"agree": 3, "disagree": 0}, "on_each_pair's_order": {"agree": 3, "disagree": 0}, "mean_difference": -0.163, "mean_absolute_difference_as_percent_of_the_mean_size": 10.1, "mean_absolute_difference_in_changes_between_members_as_percent_of_their_mean_size": 10.6}}}]}